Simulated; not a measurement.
{"formula": "Ca3Cr2Si3O12", "space_group": "Ia-3d", "property": "the elastic constants, and the bulk, shear and Young's moduli, in HSE06+D3", "method": {"name": "small strains in HSE06, starting from the crystal as relaxed in HSE06+D3", "program": "dft", "run_in": "HSE06+D3", "as_run": ["The DFT code strained the relaxed crystal in HSE06+D3. Its stresses aren't corrected for its coarse k-mesh, since we make no such correction for a magnetic insulator."], "in_general": "The crystal is relaxed in HSE06, with D3 dispersion if its ground state is in HSE06+D3 or has layers, chains or molecules, and strained slightly along each independent direction, in its magnetic order. Each cell's atoms are relaxed on a coarse k-mesh, and r²SCAN's change of stress on a fine one corrects for that, except in magnetic, correlated or nearly gapless insulators. The moduli are Hill's means at 0 K. The DFT code relaxes the crystal and each strained cell's atoms, and gives the stresses. Our own scripts combine them and fit the constants."}, "notes": ["The DFT code strained the relaxed crystal in HSE06+D3. Its stresses aren't corrected for its coarse k-mesh, since we make no such correction for a magnetic insulator."], "values": {"bulk_modulus_in_HSE06+D3_in_GPa": 168, "shear_modulus_in_HSE06+D3_in_GPa": 100, "Young's_modulus_in_HSE06+D3_in_GPa": 250}, "structure": {"cell": {"a": 11.908}, "sites": [["Ca", "24c", 0.125, 0, 0.25], ["Cr", "16a", 0, 0, 0], ["Si", "24d", 0.375, 0, 0.25], ["O", "96h", 0.039, 0.0481, 0.6542]], "relaxed_in": "HSE06+D3", "starting_structure": "a measured one from the Crystallography Open Database"}, "notes_on_the_results": {"notes": ["Elastic constants in GPa (atoms relaxed under strains of about 1%): C₁₁ = 325, C₁₂ = 90.1, C₄₄ = 89.6.", "A polycrystal, by Hill's mean: bulk modulus 168 GPa, shear modulus 99.8 GPa, Young's modulus 250 GPa, Poisson's ratio 0.25."]}, "run_times": {"this_calculation": ["HSE06+D3 relaxation in a fixed cell for the elastic constants, 3 runs (80 atoms, 2 k-points, spin-polarised): from 74 s (3 steps) to 86 s (5 steps) on 16 vCPUs (AMD EPYC), summing to 4.0 min."]}}